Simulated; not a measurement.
{"formula": "BaGeRuO6", "space_group": "P312", "property": "infrared spectrum", "method": {"name": "r²SCAN, from the harmonic vibrations at Γ and the Born charges, with those charges from Berry phases, and with the electronic permittivity in HSE06", "program": "dft", "known_error": "In our tests of r²SCAN on 200 measured infrared and Raman lines of 41 crystals, half of the frequencies were within 1.6% and nine in ten within 7%, soft ones worst, but no intensity was compared with a measurement; none of those tests was on a magnet."}, "notes": ["In our tests HSE06's electronic permittivity was 5% below the measured one in MnO, and 7 to 25% below PBEsol+U's in four oxides.", "By symmetry, the optical modes are 3A1, seen in Raman spectra alone; 5A2, seen in infrared spectra alone; and 8E, seen in both Raman and infrared spectra.", "Only a few kinds of bond are examined in naming a mode's motion, so it may also stretch others.", "The magnetic order has less symmetry than the atoms, and the modes are averaged over its domains, so any splitting that it causes is left out.", "The lines are at their harmonic, transverse frequencies. Stability away from Γ wasn't calculated. Intensities are areas, averaged over directions and for a mole of the formula as it's written. A relative one has the largest as 100, and is null where symmetry forbids the line. Brackets give the direction of the field that is absorbed. Only the main shares of the kinetic energy are given.", "The remaining notes are on the crystal's structure and ground state.", "r²SCAN can choose the wrong magnetic order, or give one to a crystal that really has none."], "caution": "Some of these results are doubtful; see the notes after them.", "structure": {"cell": {"a": 5.11, "c": 5.733}, "sites": [["Ba", "1a", 0, 0, 0], ["Ge", "1d", "1/3", "2/3", 0.5], ["Ru", "1f", "2/3", "1/3", 0.5], ["O", "6l", 0.0019, 0.3973, 0.311]], "relaxed_in": "r²SCAN", "starting_structure": "a calculated one from the Alexandria database"}, "values": {"infrared_active_lines": 13, "strongest_line_cm-1": 477, "its_intensity_km_per_mol": 2744, "total_intensity_km_per_mol": 7769, "highest_polar_longitudinal_frequency_cm-1": 718, "lines": [{"frequency_cm-1": 90, "symmetry": "E (⊥ c)", "relative_intensity": 6, "raman_active": true, "kinetic_energy": "Ba 66%"}, {"frequency_cm-1": 110, "symmetry": "A2 (∥ c)", "relative_intensity": 6, "raman_active": false, "kinetic_energy": "Ba 58%, O 28%"}, {"frequency_cm-1": 155, "symmetry": "A2 (∥ c)", "relative_intensity": 0, "raman_active": false, "kinetic_energy": "Ge 53%, Ru 42%"}, {"frequency_cm-1": 198, "symmetry": "E (⊥ c)", "relative_intensity": 3, "raman_active": true, "kinetic_energy": "O 99%"}, {"frequency_cm-1": 241, "symmetry": "A2 (∥ c)", "relative_intensity": 2, "raman_active": false, "kinetic_energy": "O 81%"}, {"frequency_cm-1": 266, "symmetry": "A1", "relative_intensity": null, "raman_active": true, "kinetic_energy": "O 100%"}, {"frequency_cm-1": 295, "symmetry": "E (⊥ c)", "relative_intensity": 67, "raman_active": true, "kinetic_energy": "O 80%"}, {"frequency_cm-1": 311, "symmetry": "E (⊥ c)", "relative_intensity": 7, "raman_active": true, "kinetic_energy": "Ge 53%, Ru 35%"}, {"frequency_cm-1": 450, "symmetry": "E (⊥ c)", "relative_intensity": 13, "raman_active": true, "kinetic_energy": "O 95%", "motion": "stretches Ge–O"}, {"frequency_cm-1": 477, "symmetry": "E (⊥ c)", "relative_intensity": 100, "raman_active": true, "kinetic_energy": "O 93%", "motion": "stretches Ru–O"}, {"frequency_cm-1": 532, "symmetry": "A2 (∥ c)", "relative_intensity": 9, "raman_active": false, "kinetic_energy": "O 81%", "motion": "stretches Ge–O"}, {"frequency_cm-1": 545, "symmetry": "E (⊥ c)", "relative_intensity": 37, "raman_active": true, "kinetic_energy": "O 91%", "motion": "stretches Ru–O"}, {"frequency_cm-1": 649, "symmetry": "A2 (∥ c)", "relative_intensity": 26, "raman_active": false, "kinetic_energy": "O 82%", "motion": "stretches Ru–O"}, {"frequency_cm-1": 654, "symmetry": "A1", "relative_intensity": null, "raman_active": true, "kinetic_energy": "O 100%", "motion": "stretches Ge–O"}, {"frequency_cm-1": 662, "symmetry": "E (⊥ c)", "relative_intensity": 7, "raman_active": true, "kinetic_energy": "O 94%"}, {"frequency_cm-1": 720, "symmetry": "A1", "relative_intensity": null, "raman_active": true, "kinetic_energy": "O 100%", "motion": "stretches Ru–O"}]}, "ground_state": {"method": "r²SCAN", "program": "dft", "energy_above_hull_meV_per_atom": 55, "magnetic_order": "antiferromagnetic"}, "notes_on_the_results": {"notes": ["The Born charges, as means over directions and each element's atoms, are 3.03 for Ba, 4.13 for Ge, 5.18 for Ru and −2.06 for O. A line's dipole needn't follow from the mean Born charges, since their principal values run from 2.57 to 3.94 for Ba, from 1.00 to 5.70 for Ge, from 3.60 to 5.96 for Ru and from −3.49 to −0.99 for O.", "In this method a strain lowers the structure's energy, so it is mechanically unstable, and these values are for it undistorted.", "The remaining notes are on the crystal's structure and ground state.", "In its magnetic order, a distortion strains the crystal by up to 2.9% and shifts atoms by up to 0.07 Å, which is averaged out in the structure that is given.", "Without a U, the gap in r²SCAN of a compound with moments on an open d shell can be several times too narrow.", "The ground state leaves out spin–orbit coupling, which is strong on Ru, and can change or remove the moments, and with them the order and any gap."]}, "run_times": {"this_property": ["r²SCAN finite-difference Γ-point phonons with their ground state (18 atoms, 150 k-points, spin-polarised): 10 min on 16 vCPUs (Intel Xeon).", "r²SCAN single point with Berry-phase polarisation, 28 runs (18 atoms, 245 k-points, spin-polarised): 13 to 95 s each on 16 vCPUs, summing to 25 min.", "HSE06 single point (18 atoms, 36 k-points, spin-polarised): 52 s on 16 vCPUs (Intel Xeon).", "HSE06 DFPT permittivity and Born charges with their ground state (18 atoms, 36 k-points, further k-points of its own for the field's response, spin-polarised): 9.2 min on 32 vCPUs (Intel Xeon).", "Together these used 15 vCPU-hours."]}}